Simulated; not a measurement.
{"formula": "Ba2SmNbO6", "space_group": "Fm-3m", "property": "Seebeck coefficient against doping and temperature", "of": {"carriers": "holes"}, "method": {"name": "Boltzmann equation at a constant relaxation time, on r²SCAN's bands with spin–orbit coupling", "program": "VASP 6.6.1 and BoltzTraP2 26.3.1", "known_error": "In our only tests with gaps over 1 eV in r²SCAN, on three oxides and TiCoSb, whose gaps reach 2.2 eV, it fell short of all 14 measured coefficients, typically by a third."}, "notes": ["The bands are VASP's, with its own PAW files, since our DFT code can't give spin–orbit coupling with the PAW files that we made to hold 4f in the core. So their gap without the coupling can differ from the ground state's.", "BoltzTraP2 interpolated the bands from 115 k-points that symmetry leaves distinct, and misses further points near the edges by about 1 meV.", "Each mass is that of one parabolic band with as many holes and the same conductivity or Seebeck coefficient.", "While one sign of carrier conducts, the coefficient depends on how the relaxation time changes with energy, and not on its length. The second set of values has scattering in proportion to the density of states, which in doped crystals missed measurements by more, nearly always falling short, and sometimes had the wrong sign.", "Doping only moves the Fermi level in the static crystal's bands, which is crude at 10²¹ per cm³. Phonon drag and polarons are left out, and whether the crystal can be so doped or so heated isn't calculated.", "The remaining notes are on the crystal's structure and ground state.", "A real form can lie above another if it is made at high pressure or temperature. DFT can also misrank two forms, as r²SCAN puts rutile above anatase, and hcp Co above bcc.", "Sm is calculated as trivalent, with its 4f electrons held in the core, so their moment and levels are left out. Its PAW file is pslibrary's, regenerated with an added f projector that was set by agreement with VASP.", "Sm's empty 4f level may really lie below the conduction band, and narrow the gap.", "The gap in r²SCAN is usually too narrow, unless a real 4f level lies inside it."], "caution": "Some of these results are doubtful; see the notes after them.", "structure": {"cell": {"a": 8.566}, "sites": [["Ba", "8c", 0.25, 0.25, 0.25], ["Sm", "4a", 0, 0, 0], ["Nb", "4b", 0.5, 0.5, 0.5], ["O", "24e", 0.2673, 0, 0]], "relaxed_in": "r²SCAN", "starting_structure": "a calculated one from the Materials Project"}, "values": {"net_doping_per_cm3": [1e+18, 1e+19, 1e+20, 1e+21], "seebeck_coefficient_microvolt_per_K": {"300 K": [757, 558, 362, 175], "600 K": [839, 641, 443, 248], "900 K": [882, 684, 486, 289]}, "seebeck_coefficient_with_scattering_by_density_of_states_microvolt_per_K": {"300 K": [695, 497, 305, 145], "600 K": [800, 602, 405, 215], "900 K": [846, 647, 449, 254]}, "conductivity_over_relaxation_time_1e18_per_ohm_m_s": {"300 K": [0.012, 0.12, 1.2, 12], "600 K": [0.011, 0.11, 1.1, 11], "900 K": [0.011, 0.11, 1.1, 11]}, "fermi_level_below_the_valence_band_top_eV": {"300 K": [-0.16, -0.1, -0.04, 0.04], "600 K": [-0.37, -0.25, -0.13, 0.0], "900 K": [-0.61, -0.43, -0.25, -0.06]}, "conductivity_mass_in_electron_masses": {"300 K": [2.4, 2.4, 2.4, 2.4], "600 K": [2.5, 2.5, 2.5, 2.5], "900 K": [2.5, 2.5, 2.5, 2.6]}, "seebeck_mass_in_electron_masses": {"300 K": [7.7, 7.7, 7.7, 7.7], "600 K": [7.3, 7.3, 7.3, 7.2], "900 K": [6.8, 6.8, 6.8, 6.7]}, "highest_power_factor_over_relaxation_time_1e10_W_per_m_K2_s": {"300 K": 35, "600 K": 70, "900 K": 92}, "doping_at_that_power_factor_per_cm3": {"300 K": 1e+21, "600 K": 1e+21, "900 K": 1e+21}, "seebeck_coefficient_at_that_power_factor_microvolt_per_K": {"300 K": 175, "600 K": 248, "900 K": 289}, "gap_of_these_bands_eV": 3.47}, "ground_state": {"method": "r²SCAN", "program": "our DFT code", "energy_above_hull_meV_per_atom": 9, "magnetic_order_without_4f_moments": "none"}, "notes_on_the_results": {"notes": ["The bands have a gap of 3.47 eV, against a gap of 3.50 eV without spin–orbit coupling. The 4f electrons of Sm are held in the core. That leaves out their moments, which would scatter the carriers, and their levels, which may lie in the gap and trap them.", "Within 0.3 eV of their top, the valence bands have maxima at Γ (one valley, shared by 2 bands), at Γ (one valley, 0.02 eV lower), at Γ (one valley, shared by 2 bands, 0.14 eV lower) and at W (6 valleys, 0.25 eV lower). Valleys with a barrier of under 15 meV between them count as one.", "The highest power factor is sought among the dopings of 10¹⁷ to 10²¹ per cm³ that give the coefficient the carriers' own sign, and leave the Fermi level within 0.5 eV of the gap. At 300, 600 and 900 K it is still rising at one of those limits.", "The remaining notes are on the crystal's structure and ground state.", "The crystal lies 9 meV per atom above another structure of this formula, one built by analogy with a form of Ba₂NdNbO₆, in space group C2/m."]}, "run_times": {"this_property": ["VASP, r²SCAN single point, 2 runs (10 atoms): 46 s (3×3×3 k-mesh, light settings) and 85 s (5×5×5 k-mesh) on 4 vCPUs (AMD EPYC).", "VASP, r²SCAN single point with band energies (10 atoms, 4×4×4 k-mesh, bands at 41 k-points): 3.2 min on 4 vCPUs (AMD EPYC).", "VASP, r²SCAN+SOC single point with band energies, 3 runs (10 atoms, 4×4×4 k-mesh): from 6.8 min (bands at 16 k-points) to 7.9 min (bands at 53 k-points) on 16 vCPUs, summing to 22 min.", "BoltzTraP2, band interpolation and Boltzmann transport (10 atoms, 12 bands, 115 irreducible k-points): 5 s on 4 vCPUs (AMD EPYC).", "BoltzTraP2, band interpolation and search for valleys (10 atoms, 12 bands, 115 irreducible k-points): 2 s on 4 vCPUs (AMD EPYC).", "Together these used 6.3 vCPU-hours."]}}